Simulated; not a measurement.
{"formula": "YAgZn3", "space_group": "Cmcm", "property": "electric field gradients and quadrupole couplings", "method": {"name": "r²SCAN", "program": "dft", "known_error": "In our tests on 74 crystals, 83 quadrupole couplings of various elements lay typically 10% from the measured ones, and within 25% four times in five, though small ones can be far off."}, "notes": ["The gradients are for atoms at rest. Vzz is the tensor's principal value of largest size. A coupling is the size of eQVzz/h, for the isotope's tabulated quadrupole moment Q (Stone, IAEA, INDC(NDS)-0833, 2021). A site's number counts its element's sites in the structure's order."], "caution": "Some of these results are doubtful; see the notes after them.", "structure": {"cell": {"a": 6.321, "b": 10.3, "c": 5.718}, "sites": [["Y", "4c", 0, 0.2311, 0.25], ["Ag", "4c", 0, 0.9027, 0.25], ["Zn", "4c", 0, 0.659, 0.25], ["Zn", "8e", 0.2998, 0, 0]], "relaxed_in": "r²SCAN", "starting_structure": "a calculated one from the Alexandria database"}, "values": {"sites": {"Y": {"Vzz_1e21_V_per_m2": -3.04, "asymmetry": 0.38}, "Ag": {"Vzz_1e21_V_per_m2": 4.18, "asymmetry": 0.05}, "Zn1": {"Vzz_1e21_V_per_m2": 2.09, "asymmetry": 0.84, "Vzz_axis": "along a", "isotope": "67Zn", "quadrupole_coupling_size_MHz": 6.16, "highest_NQR_line_MHz": 1.67}, "Zn2": {"Vzz_1e21_V_per_m2": 3.05, "asymmetry": 0.11, "Vzz_axis": "at 72° to its shortest bond (to Zn)", "isotope": "67Zn", "quadrupole_coupling_size_MHz": 8.99, "highest_NQR_line_MHz": 2.69}}}, "ground_state": {"method": "r²SCAN", "program": "dft", "energy_above_hull_meV_per_atom": 62, "magnetic_order": "none"}, "notes_on_the_results": {"notes": ["At Y and Ag, a coarser mesh of k-points may change the gradient by up to a quarter, or by 0.04 × 10²¹ V/m² where it is small.", "Where the asymmetry is near 1, Vzz's sign and axis say little."]}, "run_times": {"this_property": ["r²SCAN single point with electric field gradients, 2 runs (10 atoms): 15 s (1,152 k-points) and 27 s (2,200 k-points) on 16 vCPUs (AMD EPYC)."]}}